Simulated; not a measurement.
{"formula": "CuIrS2", "space_group": "P2/m", "property": "Bader charges", "method": {"name": "r²SCAN, with Bader's analysis of the density", "program": "our DFT code", "known_error": "In our tests on over 100 crystals, our DFT code's and VASP's mean charges of an element differed by 0.01 e in the median, and by about 0.3 e at most, in perchlorates, where our DFT code's match a calculation with all the electrons."}, "notes": ["Sites are numbered by element in the order of the structure's list, and are given only where an element's atoms differ by 0.05 e or more.", "A Bader charge is not an oxidation state: in a salt it's usually smaller, and in an alloy it also counts how the atoms share the space.", "Our own script averages the atoms' charges, and gives any maximum of the density on a bond between two like atoms of a non-metal or metalloid to those atoms.", "The values leave out spin–orbit coupling.", "The remaining notes are on the crystal's structure and ground state.", "r²SCAN puts Cu's and Ag's filled d levels too high, so such a compound's gap is typically 0.6 to 1.1 eV too narrow, and can close."], "values": {"mean_charges_e": {"Cu": 0.51, "Ir": 0.56, "S": -0.54}, "charges_of_unlike_sites_e": {"Ir1": 0.5, "Ir2": 0.61, "S1": -0.51, "S2": -0.56}, "mean_basin_volumes_Å3": {"Cu": 14.8, "Ir": 15.5, "S": 18.4}}, "structure": {"cell": {"a": 6.173, "b": 3.582, "c": 6.281, "beta": 104.88}, "sites": [["Cu", "2m", 0.4442, 0, 0.1964], ["Ir", "1a", 0, 0, 0], ["Ir", "1f", 0, 0.5, 0.5], ["S", "2m", 0.193, 0, 0.7156], ["S", "2n", 0.2054, 0.5, 0.2269]], "relaxed_in": "r²SCAN", "starting_structure": "a calculated one from the Alexandria database"}, "ground_state": {"method": "r²SCAN", "program": "our DFT code", "energy_above_hull_meV_per_atom": 87, "magnetic_order": "none"}, "run_times": {"this_property": ["Our DFT code, r²SCAN single point with Bader charges (8 atoms, 294 k-points): 38 s on 4 vCPUs (Intel Xeon)."]}}